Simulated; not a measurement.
{"formula": "YInS3", "space_group": "P2_1/m", "property": "Seebeck coefficient against doping and temperature", "of": {"carriers": "electrons"}, "method": {"name": "Boltzmann equation at a constant relaxation time, on HSE06's bands with spin–orbit coupling, as our own script fitted them to its levels and r²SCAN's", "program": "The DFT code and BoltzTraP2 26.3.1", "known_error": "In our only tests with gaps over 1 eV in r²SCAN, on three oxides and TiCoSb, whose gaps reach 2.2 eV, it fell short of all 14 measured coefficients, typically by a third. Our checks add no k-points between the lines that a note describes, so a value can occasionally be off by several times what they show, above all where many bands cross near an edge, as in a supercell."}, "notes": ["Each mass is that of one parabolic band with as many electrons and the same conductivity or Seebeck coefficient.", "The values without an axis are for grains of all orientations side by side. In so low a symmetry the axes are the conductivity's principal ones, which are found anew at each doping and temperature.", "While one sign of carrier conducts, the coefficient depends on how the relaxation time changes with energy, and not on its length. The second set of values has scattering in proportion to the density of states, which in doped crystals missed measurements by more, nearly always falling short, and sometimes had the wrong sign.", "The highest power factor is sought among the dopings of 10¹⁷ to 10²¹ per cm³ that give the coefficient the carriers' own sign, and leave the Fermi level within 0.5 eV of the gap.", "Doping only moves the Fermi level in the static crystal's bands, which is crude at 10²¹ per cm³. Phonon drag and polarons are left out, and whether the crystal can be so doped or so heated isn't calculated.", "The remaining notes are on the crystal's structure and ground state.", "The gap in r²SCAN+rVV10 is typically 20 to 30% too narrow, by our tests."], "structure": {"cell": {"a": 6.703, "b": 4.049, "c": 10.337, "beta": 103.45}, "sites": [["Y", "2e", 0.0178, 0.25, 0.334], ["In", "2e", 0.479, 0.25, 0.8231], ["S", "2e", 0.2149, 0.25, 0.5923], ["S", "2e", 0.6863, 0.25, 0.107], ["S", "2e", 0.8098, 0.25, 0.7706]], "relaxed_in": "r²SCAN+rVV10", "starting_structure": "a calculated one from the Alexandria database"}, "values": {"net_doping_per_cm3": [1e+18, 1e+19, 1e+20, 1e+21], "seebeck_coefficient_microvolt_per_K": {"300 K": [-476, -280, -111, -28], "600 K": [-567, -370, -184, -61], "900 K": [-624, -427, -236, -92]}, "seebeck_coefficient_with_scattering_by_density_of_states_microvolt_per_K": {"300 K": [-434, -239, -74, 3], "600 K": [-517, -320, -137, -4], "900 K": [-567, -369, -179, -21]}, "seebeck_coefficient_by_axis_microvolt_per_K": {"best conducting": {"300 K": [-475, -280, -111, -27], "600 K": [-566, -369, -182, -57], "900 K": [-620, -422, -231, -84]}, "second": {"300 K": [-477, -282, -117, -30], "600 K": [-576, -379, -194, -67], "900 K": [-636, -439, -248, -103]}, "third": {"300 K": [-476, -278, -95, -31], "600 K": [-558, -360, -174, -70], "900 K": [-619, -421, -232, -104]}}, "conductivity_over_relaxation_time_1e18_per_ohm_m_s": {"300 K": [0.042, 0.42, 4.0, 32], "600 K": [0.039, 0.39, 3.8, 31], "900 K": [0.037, 0.37, 3.6, 29]}, "conductivity_over_relaxation_time_by_axis_1e18_per_ohm_m_s": {"best conducting": {"300 K": [0.08, 0.8, 7.6, 57], "600 K": [0.075, 0.75, 7.2, 55], "900 K": [0.069, 0.69, 6.7, 52]}, "second": {"300 K": [0.03, 0.3, 3.0, 29], "600 K": [0.029, 0.29, 3.0, 28], "900 K": [0.029, 0.29, 2.9, 26]}, "third": {"300 K": [0.015, 0.15, 1.3, 9.4], "600 K": [0.013, 0.13, 1.2, 9.4], "900 K": [0.012, 0.12, 1.1, 9.2]}}, "fermi_level_above_the_conduction_band_bottom_eV": {"300 K": [-0.08, -0.02, 0.08, 0.36], "600 K": [-0.22, -0.09, 0.05, 0.34], "900 K": [-0.37, -0.19, 0.0, 0.32]}, "conductivity_mass_in_electron_masses": {"300 K": [0.67, 0.68, 0.71, 0.89], "600 K": [0.72, 0.72, 0.74, 0.92], "900 K": [0.77, 0.77, 0.79, 0.97]}, "seebeck_mass_in_electron_masses": {"300 K": [0.87, 0.87, 0.88, 0.94], "600 K": [0.89, 0.89, 0.9, 1.0], "900 K": [0.92, 0.92, 0.93, 1.1]}, "highest_power_factor_over_relaxation_time_1e10_W_per_m_K2_s": {"300 K": 5.0, "600 K": 14, "900 K": 25}, "doping_at_that_power_factor_per_cm3": {"300 K": 7e+19, "600 K": 2e+20, "900 K": 5e+20}, "seebeck_coefficient_at_that_power_factor_microvolt_per_K": {"300 K": -134, "600 K": -134, "900 K": -128}, "gap_of_these_bands_eV": 3.0}, "ground_state": {"method": "r²SCAN+rVV10", "program": "dft", "energy_above_hull_meV_per_atom": 81, "magnetic_order": "none"}, "notes_on_the_results": {"notes": ["The bands are r²SCAN's, corrected by a fit to HSE06's own levels at 46 k-points. Near the edges the fit misses a point that is left out of it by about 5 meV, on average.", "The bands have a gap of 3.00 eV, against a gap of 2.39 eV in r²SCAN with spin–orbit coupling.", "Within 0.3 eV of their bottom, the conduction bands have minima at Γ (one valley) and at Γ (one valley, 0.15 eV higher).", "The sums count the calculated bands' states within 1.2 eV of the band edges, with BoltzTraP2's limit on the Fermi function's argument (fd._FD_XMAX) set to 60. For the second set, our script finds the mean squared velocity at each energy in bins of 0.005 meV, on up to eight randomly shifted k-meshes.", "BoltzTraP2 interpolated the bands from 578 k-points that symmetry leaves distinct, and misses further points near the edges by about 1 meV. The crystal's lattice planes lie up to 10.1 Å apart, so each k-point near a band edge was put on a line of 12 across the zone, at right angles to those planes. As a check, the sums were repeated with lines of half as many, and with a Fourier series that is smoother from one line to the next, each time with other random shifts. That changes the given tables of Seebeck coefficients and conductivities by 1% or less, with a coefficient's size taken as at least 86 μV/K and at most 500."]}, "run_times": {"this_property": ["r²SCAN single point, 2 runs (10 atoms): 6 s (36 k-points) and 11 s (144 k-points) on 4 vCPUs (AMD EPYC).", "r²SCAN single point with band energies (10 atoms, 36 k-points, bands at 83 k-points): 6 s on 16 vCPUs (AMD EPYC).", "r²SCAN single point with band energies (10 atoms, 36 k-points, bands at 10 k-points): 8 s on 4 vCPUs (AMD EPYC).", "r²SCAN+SOC single point with band energies, 6 runs (10 atoms, 36 k-points): from 5 s (bands at 8 k-points) to 24 s (bands at 119 k-points) on 16 vCPUs (AMD EPYC), summing to 68 s.", "Gaussian-process model of a hybrid's correction to the bands, 3 runs: 2 s each on 4 vCPUs (AMD EPYC), summing to 6 s.", "HSE06+SOC single point with band energies, 2 runs (10 atoms, 18 k-points, light settings): 69 s (bands at 17 k-points) and 1.8 min (bands at 21 k-points) on 16 vCPUs.", "r²SCAN+SOC single point with band energies, 3 runs (10 atoms, 36 k-points, bands at 117 k-points): 18 to 56 s each on 16 vCPUs, summing to 94 s.", "BoltzTraP2, band interpolation and Boltzmann transport, 3 runs (10 atoms, 10 bands): from 11 s (374 irreducible k-points) to 13 s (578 irreducible k-points) on 4 vCPUs (AMD EPYC), summing to 35 s.", "BoltzTraP2, band interpolation and search for valleys (10 atoms, 10 bands, 233 irreducible k-points): 2 s on 4 vCPUs (AMD EPYC).", "Together these used 96 vCPU-minutes."]}}